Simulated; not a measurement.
{"formula": "EuMg2Sb2", "space_group": "P-3m1", "property": "relaxed structure and ground state", "method": {"name": "r²SCAN", "program": "dft", "spin_orbit_shift_from": {"band gap": "r²SCAN+SOC", "formation energy": "r²SCAN+SOC"}, "in_general": "The crystal is relaxed with density functional theory in a plane-wave PAW code, using r²SCAN, a meta-GGA functional, with spin. DFT starts from a learned potential's guess (PET-MAD or PET-OMat) where that lies near the starting structure, and from the starting structure too where the guess goes far. A few collinear magnetic orders are tried wherever a moment survives, and the relaxation keeps the starting symmetry unless such an order lowers it. All this is at 0 K, for perfectly ordered crystals, without zero-point energy, spin–orbit coupling, a Hubbard U or long-range dispersion forces.", "caveats": ["r²SCAN can make the volume of a compound of divalent Eu 5% too small. It also binds trivalent Eu too weakly, by about 0.6 eV for each Eu atom beyond its usual error, in our test against measurement."]}, "notes": ["r²SCAN can make the volume of a compound of divalent Eu 5% too small. It also binds trivalent Eu too weakly, by about 0.6 eV for each Eu atom beyond its usual error, in our test against measurement."], "caution": "Some of these results are doubtful; see the notes after them.", "values": {"volume_Å3_per_atom": 29.52, "density_g_per_cm3": 5.0, "formation_energy_eV_per_atom": -0.919, "cohesive_energy_eV_per_atom": 3.06, "band_gap_eV": 0.19, "least_direct_gap_eV": 0.3, "formation_energy_with_spin_orbit_eV_per_atom": -0.917, "band_gap_with_spin_orbit_eV": 0.0, "magnetic_order": "antiferromagnetic", "net_spin_moment_μB_per_formula_unit": 0.0, "largest_atomic_spin_moment_μB": 6.93}, "structure": {"cell": {"a": 4.702, "c": 7.71}, "sites": [["Eu", "1a", 0, 0, 0], ["Mg", "2d", "1/3", "2/3", 0.37], ["Sb", "2d", "1/3", "2/3", 0.7474]], "relaxed_in": "r²SCAN", "starting_structure": "a measured one from the Crystallography Open Database", "before_relaxation": {"space_group": "P-3m1", "cell": {"a": 4.695, "c": 7.724}, "sites": [["Eu", "1a", 0, 0, 0], ["Mg", "2d", "1/3", "2/3", 0.3692], ["Sb", "2d", "1/3", "2/3", 0.7471]]}}, "measured": ["Measured at an unlisted temperature: a = 4.695 Å and c = 7.724 Å (Zeitschrift für Naturforschung B 57, 1270, 2002; COD 7222675). The relaxed volume is 0.1% larger. In the measured cell, the relaxed fractional coordinates put every atom within 0.01 Å of its measured place."], "notes_on_the_results": {"notes": ["Relaxed EuMg₂Sb₂: space group P-3m1, 5 atoms in the primitive cell, 29.52 Å³ per atom, 5.00 g/cm³", "Neighbours: Eu has 6 Sb at 3.34 Å and 6 Mg at 3.94 Å. Mg has 4 Sb (3 at 2.86 and 1 at 2.91 Å), 3 Mg at 3.37 Å and 3 Eu at 3.94 Å. Sb has 4 Mg (3 at 2.86 and 1 at 2.91 Å) and 3 Eu at 3.34 Å.", "Formation energy: −0.919 eV per atom, from distorted bcc Eu (space group Cmme, antiferromagnetic in r²SCAN), hcp Mg (space group P6_3/mmc) and rhombohedral Sb (space group R-3m).", "Magnetism: undecided, since the lowest states are too close to rank with confidence. One has a net moment of 7.0 μB per formula unit, and the results here are for another, which is antiferromagnetic, with no net moment. Spins are parallel out to 4.70 Å, and opposed in all of the Eu–Eu pairs at 7.71 Å and in none at 8.14 Å. The spins form alternating (001) layers, 7.7 Å apart. The moments within atomic spheres, whose radii are about 0.4 of each atom's shortest bond and so grow with it, are Eu ±6.93 μB.", "This is the lowest state found from four collinear starts. On the structure relaxed from parallel spins, rougher runs with fewer k-points give the states these energies in meV per Eu, by the share of Eu–Eu pairs that are opposed: this order (none at 4.70 Å and all at 7.71 Å), −0.7; parallel, 0; 2/3 at 4.70 Å and none at 7.71 Å, +5.3; 2/3 at 4.70 Å and all at 7.71 Å, +5.9. With the full k-points, and relaxed only where that promised a gain, this state lies 0.8 meV per Eu below parallel spins. Relaxing this order promised next to no gain, so its structure is the one to which the parallel start relaxed.", "Band gap (r²SCAN): 0.19 eV, indirect. The least direct gap is 0.30 eV. That is in the zone of the magnetic cell, which is twice as large as the crystal's primitive cell and folds its bands. But r²SCAN puts europium's filled 4f states too high, so the real gap may be much wider.", "Band gap in r²SCAN, with spin–orbit coupling: none, or at most 0.04 eV. Without it the gap is 0.19 eV.", "Spin moments in μB with the coupling (and without it, on the same k-mesh), given without their signs, and started from the ground state's own along c: Eu 6.90 (6.93). Orbital moments aren't counted.", "In r²SCAN the coupling raises the formation energy by 0.002 eV per atom, to −0.917."], "on_the_method": {"caveats": ["The least direct gap is 0.30 eV. That is in the zone of the magnetic cell, which is twice as large as the crystal's primitive cell and folds its bands. But r²SCAN puts europium's filled 4f states too high, so the real gap may be much wider."]}}, "run_times": {"this_calculation": ["r²SCAN single point, 6 runs (spin-polarised): from 5 s (5 atoms, 75 k-points) to 17 s (10 atoms, 54 k-points) on 4 vCPUs (AMD EPYC), summing to 67 s.", "r²SCAN single point, 3 runs (10 atoms, spin-polarised): from 6 s (144 k-points, light settings) to 48 s (432 k-points) on 16 vCPUs, summing to 64 s.", "r²SCAN relaxation (5 atoms, 144 k-points, spin-polarised, 5 steps): 11 s on 4 vCPUs (AMD EPYC).", "r²SCAN relaxation (5 atoms, 288 k-points, spin-polarised, 3 steps): 7 s on 16 vCPUs (AMD EPYC).", "r²SCAN single point with band energies, 2 runs (10 atoms, 432 k-points, spin-polarised): 20 s (bands at 69 k-points) and 25 s (bands at 11 k-points) on 16 vCPUs.", "r²SCAN+SOC single point with band energies (10 atoms, 54 k-points, bands at 8 k-points): 33 s on 16 vCPUs (AMD EPYC).", "Together these used 45 vCPU-minutes."]}}